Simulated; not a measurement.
{"formula": "CaMnSiO4(OH)", "space_group": "P2_12_12_1", "property": "magnetic ground state among collinear orders", "method": {"name": "r²SCAN+U (U = 1.7 eV on Mn)", "program": "dft", "known_error": "On oxides and halides with a U in our tests, it told rightly whether a magnet has a net moment or is an antiferromagnet in 158 of 184, missed measured ordered moments by 0.3 μB on average, and gave an order to 10 of 11 that really have none. Its competing phases and elements may have used one too. Put on one zero, their energies agreed within 0.13 meV per atom in nine of ten, but about one magnetic run in fifty ended in another state."}, "notes": ["The moments are spins alone, and a site's is that within a sphere whose radius is about 0.4 of its atom's shortest bond.", "A label such as O2 counts that element's sites, in the structure's order.", "In our tests on oxides, the gap in r²SCAN with a U missed measured ones by 0.5 eV on average, and was about as often too wide as too narrow."], "caution": "Some of these results are doubtful; see the notes after them.", "structure": {"cell": {"a": 5.856, "b": 7.237, "c": 8.714}, "sites": [["Ca", "4a", 0.0203, 0.1224, 0.3222], ["Mn", "4a", 0.2468, 0.2567, 0.9966], ["H", "4a", 0.0259, 0.9277, 0.9757], ["Si", "4a", 0.0114, 0.6315, 0.8185], ["O", "4a", 0.0024, 0.1071, 0.0591], ["O", "4a", 0.0096, 0.9566, 0.5643], ["O", "4a", 0.0793, 0.7992, 0.9408], ["O", "4a", 0.2271, 0.1599, 0.7751], ["O", "4a", 0.2382, 0.6236, 0.7092]], "relaxed_in": "r²SCAN+U (U = 1.7 eV on Mn)", "starting_structure": "a measured one from the Crystallography Open Database"}, "values": {"magnetic_order": "ferromagnetic", "kind_of_order_is_decided_in_this_method": true, "net_moment_μB_per_formula_unit": 4.0, "magnetisation_T": 0.5, "site_moments_μB": {"Mn": 3.3, "O2": 0.07}, "list_of_orders": [{"order": "parallel spins", "energy_meV_per_magnetic_atom": 0}, {"order": "spins opposed in none of the Mn–Mn pairs at 2.93 Å, half at 5.60 Å and all at 7.24 Å", "energy_meV_per_magnetic_atom": 1.3}, {"order": "spins opposed in none of the Mn–Mn pairs at 2.93 Å, half at 5.60 Å and none at 7.24 Å", "energy_meV_per_magnetic_atom": 1.4}, {"order": "spins opposed in none of the Mn–Mn pairs at 2.93 Å, all at 5.60 Å and none at 7.24 Å", "energy_meV_per_magnetic_atom": 2.8}, {"order": "spins opposed in all of the Mn–Mn pairs at 2.93 Å, all at 5.60 Å and none at 7.24 Å", "energy_meV_per_magnetic_atom": 33}]}, "ground_state": {"method": "r²SCAN+U", "program": "dft", "energy_above_hull_meV_per_atom": 0}, "notes_on_the_results": {"notes": ["By their coarse meshes of k-points, the list's energies can be several meV off.", "This is the lowest state found from 17 collinear starts. The list's distances and energies, per Mn, are from rougher runs with fewer k-points, on the structure relaxed from parallel spins. With the full k-points, and relaxed only where that promised a gain, the best other state lies 1.3 meV per Mn higher. The gap depends on the magnetic order: on the k-points of the final runs in r²SCAN+U, an order with opposed spins at +1.3 meV per Mn has a gap about 0.3 eV wider than the given order's. The list leaves out further states, from +15.9 up.", "The electrons with a U may settle in several states, and this is the lowest that a search found in this cell."]}}